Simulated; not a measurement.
{"formula": "LuAgSn", "space_group": "P-62m", "property": "surface energy and work function", "of": {"face": "(0 0 0 1)", "terminations": ["Lu3Sn, with Ag3Sn2 at 2.21 Å beneath it as cut", "Ag3Sn2, with Lu3Sn at 2.21 Å beneath it as cut"]}, "method": {"name": "r²SCAN on a slab", "program": "dft", "known_error": "In our r²SCAN tests, work functions were 0.2 eV too low on average and up to 0.7 (37 faces of 16 crystals), and five elements' mean surface energies within 21% of measurement; compounds' are untested."}, "notes": ["The surface stress is rough: in our test on one face of a metal, it went from 0.8 to 1.9 N/m with the mesh and the thickness.", "The cut breaks 19.7 Lu–Ag (3.22 to 3.51 Å), 13.1 Lu–Sn (3.09 Å) and 6.6 Ag–Sn (2.85 Å) bonds per nm², for the two new faces together.", "The slab's two sides differ, so its energy and stress are their means, and any pair of numbers is in the order of the terminations.", "The slab is bare and stoichiometric. A learned potential (PET-OMat) chose its cut and starting positions, from which r²SCAN relaxed it, with its middle held. A reconstruction may have been missed, and no other thickness was tried.", "The values leave out spin–orbit coupling.", "The remaining notes are on the crystal's structure and ground state.", "A real form can lie above another if it is made at high pressure or temperature. DFT can also misrank two forms, as r²SCAN puts rutile above anatase, and hcp Co above bcc."], "values": {"mean_surface_energy_J_per_m2": 1.4, "work_function_eV": [3.92, 4.78], "mean_tensile_surface_stress_averaged_over_directions_N_per_m": 1.5, "outer_atoms_move_out_from_slab_middle_A": [{"Lu": -0.07, "Sn": 0.35}, {"Ag": -0.23, "Sn": 0.2}]}, "structure": {"cell": {"a": 7.272, "c": 4.426}, "sites": [["Lu", "3f", 0.4312, 0, 0], ["Ag", "3g", 0.7535, 0, 0.5], ["Sn", "1a", 0, 0, 0], ["Sn", "2d", "1/3", "2/3", 0.5]], "relaxed_in": "r²SCAN", "starting_structure": "a calculated one from the Materials Project", "slab": {"atoms": 27, "thickness_A": 13.3, "surface_cell": {"a": 7.27, "b": 7.27, "gamma": 120.0}}}, "ground_state": {"method": "r²SCAN", "program": "dft", "energy_above_hull_meV_per_atom": 15, "magnetic_order": "none"}, "notes_on_the_results": {"notes": ["The remaining notes are on the crystal's structure and ground state.", "The crystal lies 15 meV per atom above another structure of this formula, one from the Materials Project in space group P6_3mc."]}, "run_times": {"this_property": ["The learned potential PET-OMat, first guess at the structure, which DFT may not use (9 atoms): 14 s on 4 vCPUs (AMD EPYC).", "The learned potential PET-OMat, screening and relaxations of candidate slabs, 4 runs (at most 112 atoms): from 60 s (1 face) to 8.1 min (11 faces) on 16 vCPUs (AMD EPYC), summing to 12 min.", "r²SCAN relaxation in a fixed cell, 5 runs (cell with vacuum): from 26 s (27 atoms, 25 k-points, 4 steps) to 6.6 min (54 atoms, 25 k-points, 5 steps) on 16 vCPUs, summing to 11 min.", "r²SCAN single point, 6 runs: from 35 s (27 atoms, 64 k-points, cell with vacuum) to 4.8 min (54 atoms, 56 k-points, cell with vacuum) on 16 vCPUs (Intel Xeon), summing to 12 min.", "r²SCAN single point, 3 runs (9 atoms): from 64 s (960 k-points) to 4.5 min (1,176 k-points) on 4 vCPUs (Intel Xeon), summing to 9.8 min.", "Together these used 10 vCPU-hours.", "These runs were for 5 cuts of its faces together."]}}